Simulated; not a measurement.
{"formula": "TiMnRh4Zn2", "space_group": "P4/mmm", "property": "magnetic moments under pressure", "method": {"name": "r²SCAN, from cells of slightly less and more volume with the shape and atoms relaxed, at 0 K", "program": "dft", "known_error": "In our tests of r²SCAN on three strongly magnetic metals, the net moment's fall with pressure was within 12% of the measured one in two of them, but three times too small in YFe₂, and in 29 crystals whose d ln m/d ln V was 1 or more, another meta-GGA found no magnetic order in half, and typically differed by a factor of two in the rest."}, "notes": ["The remaining notes are on the crystal's structure and ground state.", "r²SCAN can give a metal moments that are too large, or that the real one lacks, and can choose the wrong order."], "structure": {"cell": {"a": 4.259, "c": 6.032}, "sites": [["Ti", "1a", 0, 0, 0], ["Mn", "1d", 0.5, 0.5, 0.5], ["Rh", "4i", 0, 0.5, 0.2497], ["Zn", "1b", 0, 0, 0.5], ["Zn", "1c", 0.5, 0.5, 0]], "relaxed_in": "r²SCAN", "starting_structure": "a calculated one from the Open Quantum Materials Database"}, "values": {"log_moment_slope_with_log_volume": 0.57, "hydrostatic_bulk_modulus_GPa": 197}, "ground_state": {"method": "r²SCAN", "program": "dft", "energy_above_hull_meV_per_atom": 0, "magnetic_order": "antiferromagnetic"}, "notes_on_the_results": {"notes": ["With 2% less and more volume (steps of 0.02 in ln V), and the shape and atoms relaxed, in the same magnetic order, the pressure changes by +4.14 and −3.75 GPa, which is a bulk modulus of 197 GPa. Each 1% of volume changes a by 0.32% and c by 0.35%.", "The integral of the spin density's size, which is 0.57 μB per atom, changes by −1.15% when squeezed and by +1.11% when stretched, so d ln m/d ln V is 0.57."]}, "run_times": {"this_property": ["r²SCAN relaxation in a fixed cell, 8 runs (16 atoms, 384 k-points, spin-polarised): from 25 s (1 step) to 53 s (3 steps) on 16 vCPUs, summing to 5.3 min."]}}